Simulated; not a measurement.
{"fragment": "C", "formula": "C", "covered_by": "N*, 6 in the cell, or 6.0 a nm²", "face": "Rh(111)", "about": "Part of a network of reactions for the thermal atomic layer deposition of Rh on itself. The slab was cut from the crystal at rev-vdW-DF2's lattice (a = 3.811 Å), and is 6.6 Å thick, with its lowest 50% of atoms held. In rev-vdW-DF2's tests of this slab with Cl, CO and an adatom, a finer k-mesh than the energies' moved an energy of adsorption by up to 0.01 eV (0.6%), a wider cell (where the site was the same) by 0.04 eV (2.1%), and more held layers by 0.06 eV (3.0%), where the percentages are of those energies' mean size. The clean slab has no moment in rev-vdW-DF2, but r²SCAN+rVV10 has a magnetic state that is 3 meV an atom lower, which isn't used.", "method": "Plane-wave PAW DFT in our DFT code. rev-vdW-DF2 made the structures and vibrations, from starts that learned potentials proposed, and r²SCAN+rVV10, optB88-vdW and RPBE are single points on those structures. optB88-vdW is close kin to rev-vdW-DF2, so their agreement shows little. RPBE has no dispersion, so it binds large fragments too weakly, to the slab and to each other. A star marks what is adsorbed. Energies are electronic, with no zero-point energy unless they say so. PET-MAD ran with D3 dispersion. The slab is Rh64, with its lowest 32 atoms held, in a cell of 1.01 nm² by 20 Å, with a dipole correction. Its k-mesh is 2×2 shifted for structures and 3×3 shifted for energies, which are extrapolated from a Gaussian smearing of 0.2 eV. Each energy had a search for lower electronic states. rev-vdW-DF2's also tested for a magnet, and the other methods have spin only where it found one. In a bond or a structure the slab's atoms are marked (s) and the layer's (l), and z is from the slab's highest atom under the layer alone. Atoms count as bonded within 1.22 times the sum of their covalent radii plus 0.1 Å, and hollows of different stacking aren't told apart. Wavenumbers are with the slab held still, so by the reduced mass the stretch of a bond to one of its atoms is too low, by up to about half where that atom is much the lighter. The layer is held still too, so the stretch of a heavy atom's bond to one of its light atoms can be several times too low. The layer's copies are spectators, and whatever the equation names is added to them. Every structure has that same count, which stay whole on the slab but are arranged anew, and its energy is taken against the layer alone, as its own search arranged it, which needn't be the lowest way. What is added can squeeze the spectators into the rest of a small cell, which can cost more than on a wide face at this coverage. Only a metal atom that is added, bare or in a complex, may bond to spectators, and not if one of its ligands is their like. Any other bond to one counts as another species, and so as another step. Whether such a layer would form, or last at a process's temperature, isn't tested here.", "the_layer_alone_in_rev-vdW-DF2": {"copies_by_their_bonds": {"N to 3 Rh": 6}}, "known_errors": ["Against 9 binding energies of H, O and small molecules on Ru, Rh and Ir, derived from measurements, the mean absolute error was 0.33 eV (29% of the mean size) in rev-vdW-DF2, 0.49 (43%) in r²SCAN+rVV10, 0.33 (29%) in optB88-vdW and 0.29 (25%) in RPBE. In rev-vdW-DF2, all of them were too strong. RPBE's error is mostly that of NH₃ and two alkanes, which it binds too weakly or not at all. In rev-vdW-DF2, 7 differences between them of over 0.2 eV (0.61 on average) were 25% off, and 100% had the right sign. So rev-vdW-DF2 missed our pass mark (0.2 eV and 25%, with differences under 50% off and 85% right in sign). Trends between faces are barely tested. No measured case had a halogen, a precursor or a large ligand, or was on Mo or a compound.", "That check is of clean faces. Among spectators only two values were checked, water's binding among O on Ru and CO's barrier to burning among O on Rh (with 0.44 of a layer, against the measured 0.5), and the mean absolute error was 0.18 eV (20% of the mean size) in rev-vdW-DF2, 0.33 (37%) in r²SCAN+rVV10, 0.18 (21%) in optB88-vdW and 0.27 (30%) in RPBE. These are too few for a pass.", "A lower arrangement may exist. A fragment that is no step's reactant has seldom had such a start.", "Of 161 random states and tops on covered faces, a search twice as long from another seed found one lower by over 0.1 eV for 29 (18%), by 1.12 eV at most, and only a higher one for 25. It found one for 1 of the 2 that had none.", "In 14 random cases with no spin in the narrower cells, VASP's r²SCAN+rVV10 gave the saddles' heights over their two ends within 0.008 eV of this program's on average (1.0% of their mean size), and 0.04 eV at worst."], "search": "The learned potential PET-MAD relaxed 56 starts, and then 32 changes to the lowest. Another learned potential relaxed the lowest again. DFT relaxed 4 of the proposed structures.", "reaction": "CH4(g) → C* + 2 H2(g)", "its_energy_eV": {"covered": {"rev-vdW-DF2": 2.21, "r²SCAN+rVV10": 2.27, "optB88-vdW": 2.28, "RPBE": 2.57, "range": "0.36 eV, 15% of their mean size (0.07 eV without RPBE)", "signs": "agree"}, "clean": {"rev-vdW-DF2": 1.39, "r²SCAN+rVV10": 1.4, "optB88-vdW": 1.47, "RPBE": 1.76}}, "rise_from_the_clean_face_eV": {"rev-vdW-DF2": 0.81, "r²SCAN+rVV10": 0.87, "optB88-vdW": 0.81, "RPBE": 0.8, "range": "0.07 eV, 9% of their mean size (0.06 eV without RPBE)", "signs": "agree"}, "in_rev-vdW-DF2": {"bonded": "C to 3 Rh", "bonded_on_the_clean_face": "C to 3 Rh", "bonds_to_the_slab_Å": {"C1–Rh(s)": [1.83, 1.92, 1.93]}, "bader_charge_e": -0.33, "work_function_eV": {"the_layer_alone": 6.04, "with_it": 6.12}, "wavenumbers_cm-1": "434 511 626", "to_the_nearest_spectators_Å": ["C1–N(l) 3.02", "C1–N(l) 3.28", "C1–N(l) 4.04"], "structure_Å": "C1 0.00 0.00 0.88; Rh(s) -1.24 -0.72 -0.25; Rh(s) 0.19 1.65 -0.09; Rh(s) 1.51 -0.75 -0.07; N(l) 1.63 2.55 0.90; N(l) 2.97 -1.38 1.03; N(l) -1.08 -3.88 1.03"}, "run_times": ["a search for a fragment's layers with the learned potential PET-MAD (84 atoms): 974 s on 16 vCPUs (AMD EPYC).", "anneals by molecular dynamics, and relaxations with a learned potential, and not DFT (70 atoms): 98 s on one shared H100.", "relaxations with a learned potential, and not DFT, 2 runs (70 to 71 atoms): 1 s each on one shared H100.", "rev-vdW-DF2 relaxation of a slab in our DFT code, 9 runs (70 to 71 atoms): 39 to 127 s each on 16 vCPUs (AMD EPYC, Intel Xeon).", "rev-vdW-DF2 single point on a slab in our DFT code, with a search for lower electronic states, 4 runs (70 to 71 atoms): 70 to 582 s each on 16 vCPUs (AMD EPYC, Intel Xeon).", "a search for a fragment's poses with the learned potential PET-MAD (65 atoms): 41 s on 16 vCPUs (AMD EPYC).", "a search for a fragment's poses among spectators with the learned potential PET-MAD (71 atoms): 196 s on 16 vCPUs (Intel Xeon).", "r²SCAN+rVV10 single point on a slab in our DFT code, with a search for lower electronic states, 2 runs (70 to 71 atoms): 115 to 252 s each on 16 vCPUs (AMD EPYC, Intel Xeon).", "optB88-vdW single point on a slab in our DFT code, with a search for lower electronic states, 2 runs (70 to 71 atoms): 39 to 54 s each on 16 vCPUs (AMD EPYC).", "RPBE single point on a slab in our DFT code, with a search for lower electronic states, 2 runs (70 to 71 atoms): 37 to 58 s each on 16 vCPUs (AMD EPYC).", "rev-vdW-DF2 force constants of an adsorbate by finite differences in our DFT code (71 atoms): 72 s on 16 vCPUs (AMD EPYC)."]}